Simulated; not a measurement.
{"formula": "Bi2ZnMnO6", "space_group": "R3", "property": "spontaneous polarisation and its reversal", "method": {"name": "r²SCAN+U (U = 1.7 eV on Mn), by the Berry phase along a path from a relaxed non-polar structure, at 0 K", "program": "The DFT code, with our own scripts for that structure, the path, the branch and the barrier", "known_error": "In our tests on 22 ferroelectric phases, the polarisation at 0 K was typically 28% from the one measured at finite temperature and usually too high, by half or more in all five with barriers under 5 meV per atom. At worst it was 6.6 times the measured one in SrBi₂Ta₂O₉ and 3.5 times in Sn₂P₂S₆, or 1.9 and 2.3 times other published values, which we took up only after seeing those misses. No measurement tests the barrier or the field."}, "notes": ["The polarisation is the change from the reference, a non-polar structure halfway to the reversed crystal, on the one branch that the Berry phase follows over 10 points of a path from there to the crystal, which are interpolated and not relaxed. It is the charge that this route carries, and one that moves other atoms, or turns whole molecules, can give another size or the opposite sign.", "The reference was relaxed with its symmetry held, and is given with its own axes, origin and order of sites.", "The shifts of the crystal's sites run from the reference to the crystal, and are measured from the mean of the O atoms.", "The ideal field comes from the path's steepest slope of the energy against the polarisation, with the whole crystal turning over at once. Real crystals switch at far lower fields, by moving the walls between domains, if they don't break down first.", "The search went on to far references, which take a large shear, or a shift of over 1.2 Å for some atom or 0.56 Å as a root mean square.", "Of three far references that were found, DFT was given only the one that a learned potential, PET-OMat, chose after relaxing each itself. No value here is the potential's.", "References were sought only in the cell of the crystal's magnetic order. An antipolar order that needs a larger cell wasn't tried, and could lie far lower, even below the crystal.", "Where a cation has a lone pair, as Pb, Bi and Sn can, r²SCAN can greatly overstate the polar distortion, as it did in PbTiO₃ and Sn₂P₂S₆.", "The values leave out spin–orbit coupling.", "The remaining notes are on the crystal's structure and ground state.", "In our tests on oxides, the gap in r²SCAN with a U missed measured ones by 0.5 eV on average, and was about as often too wide as too narrow.", "r²SCAN+U can choose the wrong magnetic order, or give one to a crystal that really has none."], "caution": "Some of these results are doubtful; see the notes after them.", "values": {"spontaneous_polarisation_μC_per_cm2": 90.2, "switching_barrier_upper_bound_meV_per_atom": 49.0, "polar_well_depth_upper_bound_meV_per_atom": 11.5, "ideal_switching_field_upper_bound_MV_per_cm": 27.9, "its_components_along_the_axes_μC_per_cm2": {"c": 90.2}, "quanta_between_branches_μC_per_cm2": {"c": 181}, "shifts_along_the_polarisation_Å": {"Bi1": 0.89, "Bi2": 0.28, "Zn": 0.31, "Mn": 0.14, "O1": -0.13, "O2": 0.13}, "reference_band_gap_eV": 1.63, "reference_energy_above_the_crystal_meV_per_atom": 11.5, "reference_structure": {"space_group": "R-3", "cell": {"a": 5.631, "c": 13.08}, "sites": [["Bi", "6c", 0, 0, 0.2705], ["Zn", "3a", 0, 0, 0], ["Mn", "3b", 0, 0, 0.5], ["O", "18f", 0.0365, 0.4417, 0.2564]]}}, "structure": {"cell": {"a": 5.54, "c": 13.658}, "sites": [["Bi", "3a", 0, 0, 0], ["Bi", "3a", 0, 0, 0.4968], ["Zn", "3a", 0, 0, 0.2281], ["Mn", "3a", 0, 0, 0.7156], ["O", "9b", 0.1033, 0.3334, 0.7862], ["O", "9b", 0.1132, 0.7466, 0.2917]], "relaxed_in": "r²SCAN+U (U = 1.7 eV on Mn)", "starting_structure": "a calculated one from the Alexandria database"}, "ground_state": {"method": "r²SCAN+U", "program": "dft", "energy_above_hull_meV_per_atom": 27, "magnetic_order": "antiferromagnetic"}, "notes_on_the_results": {"notes": ["Those differ slightly, which adds to the error of any difference between the runs, and can by itself fail a check.", "The path has a hump, 44% of the way from the crystal to the reference. It may be far smaller or absent on a better path, and another route could be easier. Without the hump, the barrier would be the reference's own height.", "The path has a gap at every point that was calculated.", "A far one, in space group P-1, lies 318 meV per atom above the crystal. It gives no polarisation, since a point on the way to it came out with no gap, or one under 0.15 eV, which in a magnet may be a failing of the calculation."]}, "run_times": {"this_property": ["r²SCAN+U relaxation, 3 runs (20 atoms, spin-polarised): from 21 s (32 k-points, 9 steps) to 60 s (32 k-points, 15 steps) on 16 vCPUs (Intel Xeon), summing to 2.0 min.", "r²SCAN+U single point, 2 runs (20 atoms, spin-polarised): 27 s (168 k-points) and 42 s (144 k-points) on 16 vCPUs (Intel Xeon).", "r²SCAN+U single point with band energies, 4 runs (20 atoms, spin-polarised): from 27 s (168 k-points, bands at 21 k-points) to 81 s (144 k-points, bands at 101 k-points) on 16 vCPUs, summing to 3.5 min.", "r²SCAN+U single point with Berry-phase polarisation, 31 runs (20 atoms, spin-polarised): from 15 s (75 k-points) to 68 s (90 k-points) on 16 vCPUs, summing to 18 min.", "The learned potential PET-OMat, screening of polarisation-switching paths (20 atoms, 3 paths): 30 s on 4 vCPUs (AMD EPYC).", "r²SCAN+U single point with Berry-phase polarisation (20 atoms, 90 k-points, spin-polarised): 5.5 min on 16 vCPUs (Intel Xeon).", "Together these used 8.0 vCPU-hours."]}}